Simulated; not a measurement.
{"formula": "AuAlTe", "space_group": "C2/m", "property": "Seebeck coefficient against doping and temperature", "of": {"carriers": "electrons"}, "method": {"name": "Boltzmann equation at a constant relaxation time, on r²SCAN's bands with spin–orbit coupling and without rVV10", "program": "The DFT code and BoltzTraP2 26.3.1", "known_error": "In our tests on six undoped semimetals at 300 K, it had the wrong sign in four, and missed the measured coefficients by 9 to 177 μV/K. In later tests with the DFT code on ScAs and WSi₂, whose bands overlap by over 1 eV, it had the right signs, and missed their small coefficients by up to 7 μV/K. Our only test on a doped crystal whose bands overlap by over 0.1 eV in r²SCAN was Cu₃SbSe₄, which is really a semiconductor, and there it missed measured coefficients by up to 340 μV/K."}, "notes": ["BoltzTraP2 interpolated the bands from 618 k-points that symmetry leaves distinct, and misses further points near the edges by about 8 meV.", "Each mass is that of one parabolic band with as many electrons and the same conductivity or Seebeck coefficient. Those are of the electrons alone, and count the undoped crystal's own among them.", "The values without an axis are for grains of all orientations side by side. In so low a symmetry the axes are the conductivity's principal ones, which are found anew at each doping and temperature.", "While one sign of carrier conducts, the coefficient depends on how the relaxation time changes with energy, and not on its length. The second set of values has scattering in proportion to the density of states, which in doped crystals missed measurements by more, nearly always falling short, and sometimes had the wrong sign. Among undoped semimetals it had the measured sign in CoSi, NbP, NbAs, TaAs and ScAs, but on r²SCAN's bands not in Fe₂VAl.", "Doping only moves the Fermi level in the static crystal's bands, which is crude at 10²¹ per cm³. Phonon drag and polarons are left out, and whether the crystal can be so doped or so heated isn't calculated."], "caution": "Some of these results are doubtful; see the notes after them.", "structure": {"cell": {"a": 11.19, "b": 4.342, "c": 6.72, "beta": 116.63}, "sites": [["Au", "4i", 0.071, 0, 0.3308], ["Al", "4i", 0.3225, 0, 0.4783], ["Te", "4i", 0.3934, 0, 0.15]], "relaxed_in": "r²SCAN+rVV10", "starting_structure": "a calculated one from the Alexandria database"}, "values": {"net_doping_per_cm3": [1e+18, 1e+19, 1e+20, 1e+21], "seebeck_coefficient_microvolt_per_K": {"300 K": [-8, -9, -13, -25], "600 K": [-13, -14, -22, -49], "900 K": [-13, -14, -24, -65]}, "seebeck_coefficient_with_scattering_by_density_of_states_microvolt_per_K": {"300 K": [7, 7, 6, 2], "600 K": [26, 26, 23, 11], "900 K": [39, 39, 37, 18]}, "seebeck_coefficient_by_axis_microvolt_per_K": {"best conducting": {"300 K": [1, 0, -5, -27], "600 K": [4, 3, -6, -51], "900 K": [12, 10, 0, -73]}, "second": {"300 K": [6, 4, -16, -22], "600 K": [15, 14, -13, -43], "900 K": [25, 24, 6, -55]}, "third": {"300 K": [-45, -44, -20, -27], "600 K": [-87, -85, -57, -53], "900 K": [-121, -119, -103, -67]}}, "conductivity_over_relaxation_time_1e18_per_ohm_m_s": {"300 K": [48, 48, 50, 84], "600 K": [52, 52, 53, 84], "900 K": [57, 57, 59, 85]}, "conductivity_over_relaxation_time_by_axis_1e18_per_ohm_m_s": {"best conducting": {"300 K": [55, 55, 56, 120], "600 K": [60, 60, 60, 110], "900 K": [69, 68, 68, 100]}, "second": {"300 K": [55, 54, 55, 86], "600 K": [58, 58, 58, 85], "900 K": [65, 65, 63, 87]}, "third": {"300 K": [34, 35, 39, 50], "600 K": [36, 37, 42, 55], "900 K": [39, 39, 44, 64]}}, "undoped_seebeck_coefficient_microvolt_per_K": {"300 K": -8, "600 K": -13, "900 K": -13}, "undoped_seebeck_coefficient_with_scattering_by_density_of_states_microvolt_per_K": {"300 K": 7, "600 K": 26, "900 K": 39}, "undoped_seebeck_coefficient_by_axis_microvolt_per_K": {"best conducting": {"300 K": 1, "600 K": 4, "900 K": 12}, "second": {"300 K": 6, "600 K": 16, "900 K": 25}, "third": {"300 K": -46, "600 K": -87, "900 K": -121}}, "undoped_conductivity_over_relaxation_time_1e18_per_ohm_m_s": {"300 K": 48, "600 K": 52, "900 K": 57}, "undoped_conductivity_over_relaxation_time_by_axis_1e18_per_ohm_m_s": {"best conducting": {"300 K": 55, "600 K": 60, "900 K": 69}, "second": {"300 K": 55, "600 K": 58, "900 K": 65}, "third": {"300 K": 34, "600 K": 36, "900 K": 39}}, "undoped_carriers_of_each_sign_per_cm3": {"300 K": 2.3e+20, "600 K": 2.5e+20, "900 K": 3e+20}, "fermi_level_above_the_conduction_band_bottom_eV": {"300 K": [0.17, 0.18, 0.2, 0.38], "600 K": [0.17, 0.17, 0.19, 0.36], "900 K": [0.15, 0.15, 0.18, 0.34]}, "conductivity_mass_in_electron_masses": {"300 K": [0.31, 0.31, 0.32, 0.39], "600 K": [0.33, 0.33, 0.33, 0.4], "900 K": [0.35, 0.36, 0.36, 0.43]}, "seebeck_mass_in_electron_masses": {"300 K": [0.81, 0.81, 0.84, 1.2], "600 K": [0.9, 0.9, 0.93, 1.3], "900 K": [1.0, 1.0, 1.0, 1.3]}, "highest_power_factor_over_relaxation_time_1e10_W_per_m_K2_s": {"300 K": 5.4, "600 K": 20, "900 K": 36}, "doping_at_that_power_factor_per_cm3": {"300 K": 1e+21, "600 K": 1e+21, "900 K": 1e+21}, "seebeck_coefficient_at_that_power_factor_microvolt_per_K": {"300 K": -25, "600 K": -49, "900 K": -65}, "overlap_of_these_bands_eV": 0.5}, "ground_state": {"method": "r²SCAN+rVV10", "program": "dft", "energy_above_hull_meV_per_atom": 59, "magnetic_order": "none"}, "notes_on_the_results": {"notes": ["The undoped crystal's own electrons and holes change the coefficient by 10 μV/K or more up to 10²¹ per cm³ at 300 K, up to 10²¹ at 600 K and up to 10²¹ at 900 K, and the second set's often at heavier doping and lower temperature too. Those values hang on the overlap, and on giving electrons and holes the same relaxation time. r²SCAN can close a real gap. HSE06 gives these bands no gap.", "The bands have an overlap of 0.50 eV, against an overlap of 0.42 eV without spin–orbit coupling. A narrow gap or an overlap can change much with the method, and these results with it.", "Within 0.3 eV of their bottom, the conduction bands have minima at a point near k = (0.07, 0.45, 0.02) (2 valleys), at the zone-boundary point k = (0, 0, 0.5) (one valley, 0.09 eV higher) and at a point near k = (0.01, 0.22, 0.48) (2 valleys, 0.26 eV higher). Here k is in the reciprocal axes of the conventional cell. Valleys with a barrier of under 15 meV between them count as one.", "If the real crystal has a gap, even HSE06 may leave it too narrow or closed, since the structure was relaxed without one, which can move the bonds that set it.", "The undoped values hang on the overlap, and the coefficient above all on the assumption that electrons and holes have the same relaxation time. At 300, 600 and 900 K the two sets disagree even in its sign, so the bands alone don't settle it.", "The highest power factor is sought among the dopings of 10¹⁷ to 10²¹ per cm³ that give the coefficient the carriers' own sign, and leave the Fermi level within 0.5 eV of the overlap. At 300, 600 and 900 K it is still rising at one of those limits. At 300, 600 and 900 K its coefficient is under 100 μV/K in size, so the carriers' own conduction of heat would leave a poor thermoelectric."]}, "run_times": {"this_property": ["r²SCAN single point, 2 runs (6 atoms): 11 s (72 k-points) and 39 s (576 k-points) on 4 vCPUs (Intel Xeon).", "r²SCAN single point with band energies, 2 runs (6 atoms, 360 k-points): 20 s (bands at 424 k-points) and 25 s (bands at 1,447 k-points) on 16 vCPUs (Intel Xeon).", "r²SCAN single point with band energies, 2 runs (6 atoms, 360 k-points): 28 s (bands at 10 k-points) and 36 s (bands at 50 k-points) on 4 vCPUs (Intel Xeon).", "r²SCAN+SOC single point with band energies, 3 runs (6 atoms, 384 k-points): from 25 s (bands at 86 k-points) to 51 s (bands at 270 k-points) on 16 vCPUs (Intel Xeon), summing to 2.1 min.", "BoltzTraP2, band interpolation and Boltzmann transport (6 atoms, 5 bands, 618 irreducible k-points): 5 s on 4 vCPUs (AMD EPYC).", "BoltzTraP2, band interpolation and search for valleys (6 atoms, 5 bands, 618 irreducible k-points): 4 s on 4 vCPUs (AMD EPYC).", "Together these used 54 vCPU-minutes."]}}